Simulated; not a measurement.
{"formula": "La2NiCuBi4", "space_group": "P-4m2", "property": "relaxed structure and formation energy", "method": {"name": "r²SCAN+rVV10", "program": "our DFT code"}, "notes": ["A learned potential took the relaxation's first steps, and DFT finished it. No distortion of lower symmetry was looked for, except any that an order of spins or orbitals brings, so the crystal may be unstable against one.", "The hull is built from a list of measured and predicted phases of these elements, in the same method. Most of those were relaxed by a learned potential and then loosely by DFT, which in a few left the potential's cell as it was.", "In our tests the cohesive energies of 22 transition metals missed by 0.4 eV per atom on average, and a compound carries its elements' errors in proportion.", "Without spin–orbit coupling, which lowers free atoms of Tl, Pb, Bi and Po, the cohesive energy is too high.", "The states at the Fermi level are averaged over about 0.1 eV.", "A label such as Bi1 counts that element's sites, in the structure's order.", "The formation energy is relative to double hcp La, ferromagnetic fcc Ni, fcc Cu and rhombohedral Bi.", "Our list of phases has no other structure of this formula, so none was compared."], "structure": {"cell": {"a": 4.575, "c": 9.975}, "sites": [["La", "2g", 0, 0.5, 0.2323], ["Ni", "1a", 0, 0, 0], ["Cu", "1b", 0.5, 0.5, 0], ["Bi", "1c", 0.5, 0.5, 0.5], ["Bi", "1d", 0, 0, 0.5], ["Bi", "2g", 0, 0.5, 0.8598]], "relaxed_in": "r²SCAN+rVV10", "before_relaxation": {"source": "a calculated one from the Open Quantum Materials Database", "space_group": "P-4m2", "cell": {"a": 4.631, "c": 9.95}, "sites": [["La", "2g", 0, 0.5, 0.2309], ["Ni", "1a", 0, 0, 0], ["Cu", "1b", 0.5, 0.5, 0], ["Bi", "1c", 0.5, 0.5, 0.5], ["Bi", "1d", 0, 0, 0.5], ["Bi", "2g", 0, 0.5, 0.854]]}}, "values": {"formation_energy_eV_per_atom": -0.642, "energy_above_hull_meV_per_atom": 24, "cohesive_energy_eV_per_atom": 4.1, "band_gap_eV": 0.0, "states_at_fermi_level_per_eV_per_atom": 0.46, "unenhanced_sommerfeld_coefficient_mJ_per_K2_per_mol_of_atoms": 1.09, "density_g_per_cm3": 9.83, "volume_Å3_per_atom": 26.1, "magnetic_order": "none", "formation_energy_with_spin_orbit_eV_per_atom": -0.625, "band_gap_with_spin_orbit_eV": 0.0, "states_at_fermi_level_with_spin_orbit_per_eV_per_atom": 0.49, "dimensions_of_bonding": 3, "is_polar": false, "nearest_neighbours_Å": {"Cu–Bi": 2.68, "Ni–Bi": 2.68, "Bi–Bi": 3.23, "La–Ni": 3.26}, "neighbours": {"La": "2 Ni at 3.26 Å, 2 Cu at 3.26 Å and 8 Bi (4 at 3.36 and 4 at 3.52 Å) [1 more Bi at 3.71 Å]", "Ni": "4 Bi at 2.68 Å, 4 Cu at 3.23 Å and 4 La at 3.26 Å", "Cu": "4 Bi at 2.68 Å, 4 Ni at 3.23 Å and 4 La at 3.26 Å", "Bi1": "4 Bi at 3.23 Å and 4 La at 3.52 Å", "Bi2": "4 Bi at 3.23 Å and 4 La at 3.52 Å", "Bi3": "2 Ni at 2.68 Å, 2 Cu at 2.68 Å and 4 La at 3.36 Å [1 more La at 3.71 Å]"}, "lowest_mixture_of_other_formulas": [{"formula": "LaBi2", "space_group": "C2/m", "share_of_atoms": 0.75, "formation_energy_eV_per_atom": -0.887, "structure_is_from": "our own calculations"}, {"formula": "Cu", "share_of_atoms": 0.125}, {"formula": "Ni", "share_of_atoms": 0.125}], "energy_above_that_mixture_meV_per_atom": 24}, "notes_on_the_results": {"notes": ["The values with spin–orbit coupling rest on a further run, with no atom moved. All the others leave it out. In our tests on six compounds, our DFT code and VASP differed by 0.01 eV per atom on average in the coupling's effect on the formation energy. The coupling's change in the states at the Fermi level is only rough, above all near a band's edge, since its tetrahedra aren't corrected for the bands' curvature.", "No lower state came from starting with parallel or opposed spins."], "on_the_method": {"known_error": "On compounds with a large volume per atom in our tests, it missed measured formation enthalpies by 0.06 eV per atom and volumes by 1.7% on average. Its competing phases and elements may have used any of our builds. Put on one zero, their energies agreed within 0.13 meV per atom in nine of ten, but about one magnetic run in fifty ended in another state."}}, "run_times": {"relaxation_and_ground_state": ["The learned potential PET-OMat, first guess at the structure, which DFT may not use (8 atoms): 8 s on 4 vCPUs (AMD EPYC).", "Our DFT code, r²SCAN+rVV10 single point, 9 runs (8 atoms): from 13 s (196 k-points, light settings) to 32 s (432 k-points) on 4 vCPUs (AMD EPYC), summing to 2.9 min.", "Our DFT code, r²SCAN+rVV10 single point, 3 runs (16 atoms, spin-polarised, light settings): from 18 s (100 k-points) to 31 s (128 k-points) on 16 vCPUs (AMD EPYC), summing to 70 s.", "Our DFT code, r²SCAN+rVV10 relaxation (8 atoms, 192 k-points, 6 steps): 16 s on 16 vCPUs (AMD EPYC).", "Our DFT code, r²SCAN+rVV10 single point with band energies (8 atoms, 216 k-points, bands at 121 k-points): 14 s on 16 vCPUs (AMD EPYC).", "Our DFT code, r²SCAN+rVV10 single point with density of states (8 atoms, 147 k-points, 1,176-point k-mesh for the density of states): 10 s on 16 vCPUs (AMD EPYC).", "Our DFT code, r²SCAN+rVV10+SOC single point with density of states (8 atoms, 147 k-points, 1,176-point k-mesh for the density of states): 43 s on 16 vCPUs (AMD EPYC).", "Together these used 53 vCPU-minutes."]}}